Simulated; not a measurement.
{"formula": "NiMnTe2", "space_group": "P2_1/c", "property": "electric field gradients and quadrupole couplings", "method": {"name": "r²SCAN+rVV10", "program": "our DFT code", "known_error": "In our tests on 74 crystals, none a known magnet or with a U, 83 quadrupole couplings lay typically 10% from the measured ones, but small ones can be far off, and in four salts with nearly degenerate d orbitals Fe's Mössbauer splittings were mostly 1.6 to 3 times too large."}, "notes": ["The gradients are for atoms at rest. Vzz is the tensor's principal value of largest size. A coupling is the size of eQVzz/h, for the isotope's tabulated quadrupole moment Q (Stone, IAEA, INDC(NDS)-0833, 2021). A site's number counts its element's sites in the structure's order.", "Spin–orbit coupling is left out, which can move the gradients at and beside Te. In our tests it moved some heavy elements' by next to nothing, and Bi's in Bi₂Se₃ by over half.", "The gradient at Ni is less sure than the known error says. In our repeats of gradients over 0.3 × 10²¹ V/m² that passed our other checks, our DFT code's and VASP's sizes differed by over a quarter at 17 of 48 sites of Ni and 12 of 44 of Ir, against 4% of all others.", "The gradients are those of the magnetic state, whose order, uneven filling of the orbitals or slight distortion can give a site a gradient or an asymmetry that the structure's symmetry forbids. Where it makes a site's atoms differ, the largest is given. An NQR line leaves out the hyperfine field of that order, which would split it.", "The remaining notes are on the crystal's structure and ground state.", "r²SCAN+rVV10 can give a metal moments that are too large, or that the real one lacks, and can choose the wrong order."], "caution": "Some of these results are doubtful; see the notes after them.", "values": {"sites": {"Ni": {"Vzz_1e21_V_per_m2": 2.25, "asymmetry": 0.45, "isotope": "61Ni", "quadrupole_coupling_size_MHz": 8.8, "highest_NQR_line_MHz": 4.55}, "Mn": {"Vzz_1e21_V_per_m2": 2.93, "asymmetry": 0.35, "Vzz_axis": "at 90° to its shortest bond (to Ni)", "isotope": "55Mn", "quadrupole_coupling_size_MHz": 23.4, "highest_NQR_line_MHz": 6.84}, "Te1": {"Vzz_1e21_V_per_m2": 11.9, "asymmetry": 0.41}, "Te2": {"Vzz_1e21_V_per_m2": 6.81, "asymmetry": 0.79}}}, "structure": {"cell": {"a": 8.045, "b": 6.313, "c": 7.984, "beta": 117.17}, "sites": [["Ni", "4e", 0.1186, 0.1461, 0.0618], ["Mn", "4e", 0.0229, 0.5274, 0.8067], ["Te", "4e", 0.2175, 0.746, 0.6383], ["Te", "4e", 0.3089, 0.2441, 0.8982]], "relaxed_in": "r²SCAN+rVV10", "starting_structure": "a calculated one from the Alexandria database"}, "ground_state": {"method": "r²SCAN+rVV10", "program": "our DFT code", "energy_above_hull_meV_per_atom": 58, "magnetic_order": "ferrimagnetic"}, "notes_on_the_results": {"notes": ["By Löwdin's projections, Mn's d orbitals hold 5.58 electrons, and dxy + dx²−y² − (dxz + dyz)/2 − dz² is +0.08, with z along the axis of Vzz. These counts move charge from anions to cations, so they compare only between sites with like neighbours, and to about 0.03 electron. A positive imbalance makes Vzz more positive, but uneven p orbitals, which aren't counted, often outweigh it.", "At Ni, Te1 and Te2, a coarser mesh of k-points may change the gradient by up to a quarter, or by 0.04 × 10²¹ V/m² where it is small."]}, "run_times": {"this_property": ["Our DFT code, r²SCAN+rVV10 single point with electric field gradients, 2 runs (16 atoms, spin-polarised): 1.8 min (240 k-points) and 3.6 min (576 k-points) on 16 vCPUs (AMD EPYC).", "Our DFT code, r²SCAN+rVV10 single point (16 atoms, 256 k-points, spin-polarised): 2.6 min on 16 vCPUs (AMD EPYC).", "Together these used 2.1 vCPU-hours."]}}